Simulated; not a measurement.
{"formula": "Sr2YSbO6", "space_group": "P2_1/c", "property": "Mössbauer parameters", "of": {"nucleus": "121Sb"}, "method": {"name": "r²SCAN", "program": "dft", "known_error": "In our tests its isomer shifts missed 16 measured ones by 0.5 mm/s on average, and its quadrupole couplings missed 83 measured ones of various elements, three of them Sb's, by 10% in the median."}, "notes": ["The parameters are for atoms at rest. The coupling is eQVzz, for a tabulated quadrupole moment Q of −543 mb (Stone, IAEA, INDC(NDS)-0833, 2021).", "The isomer shift is against InSb, from the density at the nucleus by a straight line that is fitted to measured shifts. In our tests that line put InSb itself at +0.47 mm/s, and not at zero. How well it ranks similar crystals hasn't been tested.", "Spin–orbit coupling is left out, which can move the gradients at and beside Sb. In our tests it moved some heavy elements' by next to nothing, and Bi's in Bi₂Se₃ by over half.", "Where the asymmetry is near 1, the signs and Vzz's axis say little.", "The remaining notes are on the crystal's structure and ground state.", "The gap in r²SCAN is typically 20 to 30% too narrow, by our tests."], "caution": "The crystal's structure or ground state is in some doubt; see the notes after the results.", "structure": {"cell": {"a": 5.814, "b": 5.865, "c": 10.07, "beta": 125.03}, "sites": [["Sr", "4e", 0.2581, 0.0331, 0.7504], ["Y", "2a", 0, 0, 0], ["Sb", "2d", 0.5, 0, 0.5], ["O", "4e", 0.1894, 0.0203, 0.2651], ["O", "4e", 0.2676, 0.7001, 0.0389], ["O", "4e", 0.3444, 0.2275, 0.0414]], "relaxed_in": "r²SCAN", "starting_structure": "a calculated one from the Materials Project"}, "values": {"sites": {"Sb": {"isomer_shift_mm_per_s": 8.4, "quadrupole_coupling_mm_per_s": -0.36, "Vzz_1e21_V_per_m2": 0.81, "asymmetry": 0.88, "Vzz_axis": "at 50° to its shortest bond (to O)"}}}, "ground_state": {"method": "r²SCAN", "program": "dft", "energy_above_hull_meV_per_atom": 0, "magnetic_order": "none"}, "notes_on_the_results": {"notes": ["By Löwdin's projections, Sb's valence shell holds 0.93 s and 1.78 p electrons, of which the p orbital along the axis of Vzz holds 0.59 electrons, and the two across it 0.60 each on average. These counts move charge from anions to cations, so they compare only between sites with like neighbours, and to about 0.03 electron. So small an imbalance says little about the gradient. In a few test crystals an s electron was worth about −19 mm/s of shift, and a p electron +1.", "The remaining notes are on the crystal's structure and ground state.", "Learned potentials relaxed some other structures of this formula and put them higher, and DFT didn't calculate them, so one may still be lower."]}, "run_times": {"this_property": ["r²SCAN single point with electric field gradients (20 atoms, 150 k-points): 11 s on 16 vCPUs (AMD EPYC).", "r²SCAN single point (20 atoms, 150 k-points): 8 s on 16 vCPUs (AMD EPYC).", "Together these used 5.1 vCPU-minutes."]}}